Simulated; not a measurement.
{"formula": "K2MnSe2S", "space_group": "P-1", "property": "refractive index and optical absorption", "method": {"name": "r²SCAN+rVV10 by independent particles, moved to HSE06's gap, without excitons, local fields, phonons or spin–orbit coupling", "program": "dft", "known_error": "We have no test on magnets, and in our tests on 54 other crystals with direct gaps over 1.2 eV, it missed the refractive index measured below the gap by 3% on average."}, "notes": ["HSE06 can hold up moments and open a false gap in a compound that is really a metal, as many with one d electron or a mixed valence are.", "The onsets share the error of HSE06's gap. In our tests on 44 magnetic insulators of 3d metals, HSE06 missed the measured gap, mostly an edge of absorption, by 0.7 eV on average, and was usually too wide.", "The remaining notes are on the crystal's structure and ground state.", "Without a U, the gap in r²SCAN+rVV10 of a compound with moments on an open d shell can be several times too narrow.", "r²SCAN+rVV10 can choose the wrong magnetic order, or give one to a crystal that really has none."], "caution": "Some of these results are doubtful; see the notes after them.", "values": {"refractive_index_at_long_wavelengths": 2.73, "electronic_permittivity": 7.46, "refractive_index_at_589_nm": 2.44, "refractive_index_at_589_nm_by_polarisation": {"at 51° from b": 2.1, "at 13° from a": 1.97, "at 39° from c": 3.26}, "birefringence_at_long_wavelengths": 0.741, "birefringence_at_589_nm": 1.29, "abbe_number": null, "onset_of_direct_absorption_at_1_per_μm_eV": 0.97, "onset_above_band_gap_eV": 0.06, "onset_of_direct_absorption_at_10_per_μm_eV": 1.05, "direct_absorption_at_589_nm_per_μm": 18, "efficiency_of_an_ideal_solar_cell_0.5_μm_thick_by_direct_absorption_percent": 28.6}, "structure": {"cell": {"a": 6.662, "b": 6.96, "c": 8.67, "alpha": 71.2, "beta": 70.95, "gamma": 67.11}, "sites": [["K", "2i", 0.0905, 0.1821, 0.1427], ["K", "2i", 0.3497, 0.5418, 0.3221], ["Mn", "2i", 0.3807, 0.0444, 0.6669], ["Se", "2i", 0.1583, 0.3633, 0.7343], ["Se", "2i", 0.3833, 0.8136, 0.9204], ["S", "2i", 0.2876, 0.9432, 0.488]], "relaxed_in": "r²SCAN+rVV10", "starting_structure": "a calculated one from the Open Quantum Materials Database"}, "ground_state": {"method": "r²SCAN+rVV10", "program": "dft", "energy_above_hull_meV_per_atom": 115, "magnetic_order": "antiferromagnetic"}, "notes_on_the_results": {"notes": ["Every transition is moved up by 0.59 eV, which makes the least direct gap 0.97 eV, as in HSE06. The band gap in HSE06 is 0.91 eV, and without phonons nothing is absorbed between the two.", "The transition across r²SCAN+rVV10's least direct gap is weak: its Kane energy 2|p|²/m is 0.03 eV, as a mean over polarisations. The first transition at that point whose mean Kane energy is 1 eV or more lies 2.72 eV higher. But absorption is strong just above that gap, so the transition across the least direct gap doesn't describe the edge.", "The polarisations' onsets lie close together: their spread, from where one reaches 1 per μm to where all do, is 0.04 eV.", "Up to 8 eV, the mean ε₂, smoothed by 0.1 eV, has peaks of 6.4 at 1.1 eV, 4.3 at 2.1 eV, 4.1 at 4.0 eV and 3.3 at 5.2 eV.", "Light of 589 nm lies above the direct gap, so the index there is the real part of a complex one, which we haven't tested and which can change fast with the wavelength. The mean index doesn't rise from 656 nm to 486, where it is 2.68 and 2.16, so it has no Abbe number.", "Sunlight (AM1.5G) offers 52.1 mA/cm² above the band gap of 0.91 eV, of which a film 500 nm thick on a mirror, with no reflection at its front, absorbs 49.6 by direct transitions. With only the radiative loss of a perfect absorber with that gap, a film's efficiency would be 28.6%. That is as uncertain as the absorption near the edge.", "The shift exceeds the gap that it corrects, so the strength of the absorption near the edge is uncertain. Where that absorption is strong, the index is uncertain too, even at long wavelengths. In a magnet one shift for all transitions is crude, and those within an ion's own shell, which colour many such crystals, are missing."]}, "run_times": {"this_property": ["HSE06 single point with band energies, 2 runs (24 atoms, 12 k-points, bands at 6 k-points, spin-polarised): 72 s to 2.3 min each on 32 vCPUs (Intel Xeon).", "PBEsol+U single point, 4 runs (24 atoms, 6 k-points, spin-polarised): 18 to 25 s each on 4 vCPUs (Intel Xeon), summing to 86 s.", "PBEsol+U search for the lowest filling of the orbitals (24 atoms, 6 k-points, spin-polarised, light settings): 46 s on 4 vCPUs (Intel Xeon).", "r²SCAN+rVV10 single point with independent-particle optics (24 atoms, 60 k-points, 30-point k-mesh for the optics, 283 bands, k·p interpolation between the k-points, spin-polarised): 6.4 min on 16 vCPUs (Intel Xeon).", "r²SCAN+rVV10 single point with independent-particle optics (24 atoms, 60 k-points, 1 k-point for the optics, 51 empty bands, spin-polarised): 2.4 min on 16 vCPUs (Intel Xeon).", "Together these used 4.4 vCPU-hours."]}}